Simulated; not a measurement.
{"material": "amorphous Si₆₂Na₂₀Li₁₈ oxide", "nominal_atomic_percent": {"Li": 7.41, "Na": 8.23, "O": 58.85, "Si": 25.51}, "how_its_cells_were_made": "The learned potential PET-MAD-S 1.6 cooled 6 melts of about 102 atoms (starting temperature 3700 to 4500 K) at 100 to 120 K/ps, with its pressure corrected to DFT's, to 45% of their starting temperature, and then to 300 K in a few ps. VASP, in r²SCAN+rVV10 without spin, then relaxed each glass's atoms and volume at 0 K. Springs kept the hot anions from pairing. So fast a quench leaves more disorder than a real glass has, and the composition may really crystallise or unmix.", "cell": "Number 6 of 6. One cell's values scatter about the glass's.", "atoms_in_the_cell": {"Li": 8, "Na": 8, "O": 60, "Si": 26}, "structure": {"method": "A learned potential's quench, last relaxed in r²SCAN+rVV10 by our DFT code.", "cubic_cell_side_angstrom": 11.253, "positions_angstrom": {"Li": [[5.25, 2.85, 10.79], [8.44, 10.2, 10.54], [0.68, 10.28, 0.95], [1.33, 8.53, 6.22], [5.57, 9.79, 0.44], [10.7, 1.99, 4.86], [9.96, 0.95, 7.69], [0.13, 8.36, 10.75]], "Na": [[8.61, 3.31, 0.75], [7.01, 1.38, 9.53], [2.42, 1.91, 0.59], [1.29, 5.49, 8.68], [4.08, 5.07, 2.6], [3.33, 7.14, 5.25], [3.85, 2.82, 8.29], [1.59, 10.04, 3.73]], "O": [[9.63, 5.44, 0.81], [1.33, 7.78, 4.37], [0.76, 5.13, 3.94], [3.13, 1.45, 6.39], [2.94, 11.02, 8.37], [6.44, 9.75, 6.6], [2.96, 7.86, 9.84], [10.47, 10.23, 11.07], [11.11, 2.84, 2.86], [1.82, 3.27, 8.95], [6.98, 3.06, 5.34], [1.67, 2.82, 4.66], [1.6, 8.83, 0.6], [4.16, 1.46, 10.11], [7.09, 8.73, 8.94], [4.2, 8.24, 0.93], [7.67, 0.89, 2.6], [5.62, 3.89, 9.37], [2.31, 7.29, 7.31], [5.46, 10.75, 8.9], [2.35, 3.72, 2.21], [8.14, 5.65, 5.72], [10.02, 5.01, 7.39], [8.35, 5.31, 3.09], [3.71, 10.21, 10.77], [9.18, 0.64, 9.56], [4.32, 3.23, 4.8], [11.12, 6.53, 10.1], [10.47, 6.94, 2.89], [7.01, 10.91, 0.28], [3.88, 9.78, 3.16], [10.55, 6.74, 5.51], [1.76, 10.36, 6.01], [0.83, 1.05, 7.59], [8.13, 10.93, 4.96], [9.22, 4.49, 9.83], [4.66, 8.41, 7.86], [0.52, 1.23, 10.19], [8.52, 6.97, 10.15], [10.03, 1.43, 0.83], [6.64, 2.29, 0.59], [8.01, 3.23, 7.83], [5.99, 5.19, 4.34], [8.23, 7.46, 1.61], [10.52, 2.72, 8.46], [5.56, 0.03, 4.66], [4.36, 7.12, 3.34], [1.04, 0.53, 1.95], [7.4, 7.55, 4.08], [4.16, 5.95, 8.63], [3.33, 0.98, 3.79], [10.12, 0.56, 3.42], [9.36, 1.91, 6.04], [6.93, 1.03, 6.83], [8.64, 9.66, 2.84], [6.13, 8.97, 2.31], [5.29, 4.51, 6.84], [6.77, 6.14, 8.33], [5.2, 0.5, 2.0], [8.91, 7.4, 7.53]], "Si": [[10.95, 1.32, 2.19], [7.44, 5.93, 4.3], [9.42, 3.85, 8.36], [5.88, 9.41, 8.08], [8.62, 11.17, 3.43], [9.42, 6.23, 6.52], [9.74, 5.92, 10.49], [5.52, 5.09, 8.39], [4.57, 8.41, 2.52], [7.82, 7.28, 8.74], [6.67, 0.86, 1.28], [4.55, 0.0, 3.39], [1.22, 3.7, 3.29], [2.15, 0.24, 7.03], [6.73, 11.07, 5.75], [0.24, 6.67, 4.16], [5.65, 3.97, 5.38], [3.12, 2.13, 4.91], [0.75, 2.15, 8.84], [3.01, 8.77, 11.17], [4.02, 11.25, 9.56], [7.9, 2.32, 6.45], [7.59, 8.45, 2.72], [10.33, 0.52, 10.67], [3.47, 7.41, 8.37], [9.23, 6.29, 2.12]]}}, "density": {"method": "The volume that VASP's r²SCAN+rVV10 gave after the learned potential's quench.", "known_error": "It was 4% from the measured density (root mean square) in 45 oxide glasses and dense films.", "g_per_cm3": 2.25}, "thermal_conductivity": {"method": "Calculated by the harmonic theory of Allen and Feldman, in r²SCAN+rVV10 without spin, by our plane-wave PAW DFT code. That relaxed the cell's atoms again at its volume, to 0.003 eV/Å, and found its force constants by perturbation theory, at 500 eV and Γ. They were interpolated to 4×4×4 wavevectors, with the long-ranged forces of the Born charges. A mode's diffusivity sums its couplings to the others by the heat flux, and we gave that sum's delta function a Gaussian's standard deviation of 1.3 meV, which is four spacings of the lower half of the modes. The modes have Bose–Einstein statistics, and the structure is frozen at every temperature. Anharmonicity, the long free paths of sound waves, any electrons' heat and a film's interfaces are left out.", "known_error": "It usually reads low, and it failed its check on films. For about 55 bulk oxide glasses at room temperature, it gave a median 0.8 of the measured value, and 0.65 to 1.1 for eight in ten. About a quarter of those were measured as diffusivities, which we multiplied by our own heat capacities. For 19 oxide and nitride films the median was 0.8 too, but that range was 0.5 to 1.6, and it predicted the changes between one laboratory's films no better than assuming none. In–Zn and In–Ga–Zn oxides read 0.45 to 0.75, and no oxide of Hf or Zr could be checked. Other temperatures are nearly unchecked, and the cold values can be much lower still, as Si₃N₄'s was at 100 K.", "at_300_k_w_per_m_k": 0.874, "along_x_y_and_z_at_300_k_w_per_m_k": [0.83, 0.899, 0.893], "by_temperature_w_per_m_k": {"100 K": 0.446, "150 K": 0.614, "200 K": 0.729, "250 K": 0.812, "300 K": 0.874, "400 K": 0.958, "500 K": 1.01, "600 K": 1.05}}, "dielectric_response": {"method": "Perturbation theory in r²SCAN+rVV10 by our DFT code, on a shifted 2×2×2 mesh, with the ions' part from the harmonic modes at Γ. One soft mode can dominate that part in a cell.", "known_error": "These weren't themselves checked against measurements. In 356 oxide cells both constants were a median 2% above those of a method in VASP, whose static constant erred by about 25% against measured oxides. That one was 1.6 to 1.8 times too high for five of nine films with much La or Zr, and only 0.4 to 0.6 of the four highest measured constants, those of Nb₂O₅, SrTa₂O₆, LaLuO₃ and a bismuth borate.", "electronic_dielectric_constant": 2.2, "static_dielectric_constant": 6.09, "mean_born_charges_e": {"Li": 1.01, "Na": 1.08, "O": -1.61, "Si": 3.06}}, "run_times": ["r²SCAN+rVV10 relaxation, perturbation theory with a field and Allen–Feldman sums in our DFT code (102 atoms): 536 s on 16 vCPUs (AMD EPYC)."]}